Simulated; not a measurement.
{"material": "amorphous In₇₉Zn₁₄Ga₇ oxide", "family": "amorphous oxide semiconductors", "design": {"base": "In", "second": "Zn", "second_percent": 14, "third": "Ga", "third_percent": 7, "fourth": null, "fourth_percent": 0}, "nominal_atomic_percent": {"Ga": 2.88, "In": 32.51, "O": 58.85, "Zn": 5.76}, "method": "One cell of this glass, which learned potentials quenched from the melt and DFT then relaxed. One cell's values scatter about the glass's. Springs kept the hot anions from pairing. So fast a quench leaves more disorder than a real glass has, and the composition may really crystallise or unmix. VASP then calculated the cells in r²SCAN+rVV10 at one k-point, without spin. A cell counts as relaxed if no force is over 0.15 eV/Å. A learned potential proposes how the ions follow a strain or a field, and directions in which it slides are pinned. That can leave one cell's modulus a fifth too high. The moduli are Voigt's averages, an upper bound. Neighbours are counted within 1.32 times the cation's usual distance to its three nearest anions, and their means are over the cations. The mean bond length averages each kind of bond's median. The formation energy is from the elements' crystals and molecules, whose runs had their own cutoff and k-meshes, with no correction. The electrons' responses are plain r²SCAN's. ε∞ is from our DFT code, by perturbation theory on a 3×3×3 mesh, with the cells as VASP had relaxed them. The ions' part of κ is VASP's, with Born charges from a finite field at one k-point. The spectrum is VASP's, of independent electrons on a 3×3×3 mesh, with the empty bands raised by HSE06's shift. Tauc's line is fitted where α is 30,000 to 200,000 per cm, and no gap is given where it ends well below the cells' lowest transitions. The index is at 633 nm, from our DFT code's ε∞, with that spectrum's dispersion.", "check_against_measurements": {"summary": "Against measurements on dense films and bulk glasses of oxides and oxynitrides, this method's mean error, and its root-mean-square error in a change, were: density 1% low and 5% (45 cases); Young's modulus 18% low and 21% (29 cases); index 1% high and 3% (34 cases); dielectric constant κ 3% low and 37% (76 cases); Tauc gap 13% low and 23% (31 cases, and 1 with no value). Over amorphous materials of all sorts, they were 1% high and 2% for 50 bond lengths, and 1% high and 13% for 53 coordination numbers. No formation energy or thermal conductivity was compared. Those cases had ε∞ from VASP's finite field at one k-point, so the index and κ with our DFT code's ε∞ haven't been compared with measurements.", "properties": {"density": {"bar": "met", "least_change_taken_as_resolved": "12%"}, "Young's modulus": {"bar": "missed, with an error in a change of 21% (23% among films), against a bar of 11% and 64% for predicting no change", "least_change_taken_as_resolved": "26%"}, "refractive index": {"bar": "missed, with an error in a change of 4.1% among films, against a bar of 3.5% and 19% for predicting no change", "least_change_taken_as_resolved": "7%"}, "dielectric constant κ": {"bar": "missed, with an error in a change of 37% (45% among films), against a bar of 15% and 90% for predicting no change", "least_change_taken_as_resolved": "57%"}, "mean bond length": {"bar": "missed, with an error in a change of 2.7% among films, against a bar of 2% and 22% for predicting no change", "least_change_taken_as_resolved": "4%"}, "mean coordination number": {"bar": "missed, with an error in a change of 13% (15% among films), against a bar of 10% and 69% for predicting no change", "least_change_taken_as_resolved": "17%"}}}, "atoms_in_the_cell": {"Ga": 3, "In": 33, "O": 60, "Zn": 6}, "density_g_per_cm3": 6.507, "youngs_modulus_gpa": 94.87, "mean_coordination": 5.286, "mean_bond_length_angstrom": 2.126, "formation_energy_ev_per_atom": -1.752, "static_dielectric_constant": 14.597, "refractive_index": 2.18, "bulk_modulus_gpa": 107.016, "shear_modulus_gpa": 35.079, "electronic_dielectric_constant": 4.422, "hse06_gap_between_levels_at_gamma_ev": 2.168, "failures": [], "structure_from_the_learned_potential": {"cubic_cell_side_angstrom": 11.117, "positions_angstrom": {"Ga": [[10.756, 10.288, 5.171], [1.052, 2.042, 9.783], [2.437, 5.71, 2.997]], "In": [[7.669, 2.515, 8.378], [6.369, 4.894, 5.485], [8.954, 2.305, 5.67], [3.357, 2.646, 3.715], [4.043, 3.024, 0.325], [5.145, 1.888, 6.221], [5.725, 10.892, 1.097], [7.433, 10.297, 6.687], [10.257, 5.726, 5.409], [11.091, 7.977, 2.742], [7.691, 8.217, 0.804], [4.315, 0.913, 9.126], [5.522, 8.611, 9.504], [9.989, 0.104, 8.773], [8.533, 10.84, 3.171], [1.375, 1.172, 6.399], [6.711, 2.455, 2.748], [2.14, 8.072, 5.422], [10.349, 7.519, 10.384], [2.427, 4.55, 6.193], [5.19, 4.563, 8.597], [7.874, 7.751, 4.2], [9.248, 1.936, 0.648], [11.056, 8.223, 7.476], [10.253, 4.777, 8.582], [0.573, 4.845, 0.613], [0.261, 2.516, 3.441], [8.875, 4.777, 2.589], [7.629, 6.674, 7.942], [2.135, 8.753, 9.739], [0.676, 11.021, 1.479], [7.444, 5.138, 10.917], [3.122, 10.525, 3.826]], "O": [[5.502, 2.529, 8.397], [2.783, 1.892, 10.204], [5.637, 6.037, 7.177], [10.117, 1.006, 2.311], [7.444, 4.641, 8.877], [7.321, 6.279, 1.595], [0.498, 5.265, 6.937], [6.976, 3.059, 6.27], [9.702, 5.485, 10.737], [5.28, 4.704, 10.702], [10.512, 9.845, 3.384], [1.151, 6.787, 10.06], [5.221, 1.317, 10.958], [1.867, 1.006, 2.86], [4.027, 9.028, 5.543], [8.334, 9.6, 5.023], [9.53, 6.597, 3.476], [9.871, 3.864, 4.384], [0.022, 7.741, 5.374], [9.698, 6.886, 8.372], [2.063, 8.633, 3.316], [8.249, 6.226, 5.938], [9.432, 3.339, 7.45], [5.664, 0.061, 7.163], [7.854, 3.499, 1.131], [10.662, 1.102, 5.136], [3.889, 9.932, 8.999], [10.165, 9.991, 6.908], [4.274, 9.982, 2.159], [4.788, 3.018, 2.239], [6.563, 8.528, 7.549], [7.105, 7.151, 10.009], [4.39, 0.985, 4.432], [6.937, 4.429, 3.526], [2.647, 4.653, 0.11], [1.645, 9.382, 0.628], [1.997, 3.925, 2.785], [10.483, 3.588, 1.716], [5.999, 6.85, 4.488], [0.018, 1.026, 10.927], [7.378, 9.121, 2.619], [0.565, 3.831, 9.778], [1.557, 10.375, 5.446], [1.702, 2.832, 5.207], [7.715, 1.358, 4.252], [6.653, 9.68, 10.839], [8.475, 0.822, 7.313], [3.92, 7.823, 10.679], [3.959, 6.433, 2.176], [0.508, 1.253, 8.236], [2.539, 6.09, 4.804], [0.993, 6.354, 2.014], [7.443, 0.786, 1.646], [2.006, 8.226, 7.612], [9.774, 8.373, 1.011], [3.196, 4.599, 8.091], [10.949, 9.327, 9.385], [8.678, 1.422, 9.863], [3.295, 1.05, 7.207], [4.384, 3.774, 5.383]], "Zn": [[3.975, 6.055, 0.238], [5.273, 7.703, 6.1], [3.866, 10.243, 7.0], [3.177, 8.485, 1.6], [2.047, 5.262, 9.361], [5.737, 5.925, 2.733]]}}, "structure_relaxed_by_dft": {"cubic_cell_side_angstrom": 11.094, "positions_angstrom": {"Ga": [[10.734, 10.26, 5.164], [1.047, 2.034, 9.765], [2.436, 5.701, 2.97]], "In": [[7.658, 2.503, 8.367], [6.339, 4.889, 5.473], [8.935, 2.309, 5.657], [3.342, 2.637, 3.71], [4.035, 3.021, 0.335], [5.144, 1.88, 6.212], [5.734, 10.86, 1.112], [7.433, 10.28, 6.665], [10.235, 5.712, 5.402], [11.065, 7.955, 2.753], [7.665, 8.202, 0.79], [4.313, 0.911, 9.121], [5.505, 8.606, 9.466], [9.969, 0.092, 8.759], [8.517, 10.816, 3.169], [1.374, 1.175, 6.383], [6.686, 2.45, 2.749], [2.14, 8.058, 5.404], [10.336, 7.507, 10.386], [2.414, 4.547, 6.181], [5.178, 4.55, 8.582], [7.846, 7.729, 4.173], [9.232, 1.928, 0.653], [11.036, 8.188, 7.466], [10.206, 4.773, 8.581], [0.581, 4.812, 0.621], [0.256, 2.501, 3.433], [8.862, 4.769, 2.579], [7.607, 6.663, 7.924], [2.134, 8.739, 9.711], [0.676, 10.979, 1.487], [7.428, 5.122, 10.902], [3.139, 10.492, 3.82]], "O": [[5.497, 2.519, 8.392], [2.78, 1.887, 10.189], [5.617, 6.035, 7.173], [10.102, 1.003, 2.32], [7.447, 4.629, 8.859], [7.311, 6.274, 1.604], [0.498, 5.272, 6.944], [6.958, 3.065, 6.265], [9.678, 5.477, 10.744], [5.279, 4.691, 10.685], [10.493, 9.826, 3.368], [1.15, 6.78, 10.029], [5.213, 1.315, 10.962], [1.877, 0.997, 2.859], [4.025, 9.026, 5.511], [8.324, 9.571, 4.997], [9.51, 6.58, 3.469], [9.857, 3.86, 4.375], [0.019, 7.727, 5.351], [9.665, 6.878, 8.373], [2.052, 8.613, 3.305], [8.234, 6.215, 5.926], [9.43, 3.329, 7.433], [5.661, 0.057, 7.159], [7.834, 3.489, 1.129], [10.636, 1.1, 5.127], [3.863, 9.919, 8.973], [10.131, 9.953, 6.902], [4.262, 9.954, 2.144], [4.775, 3.049, 2.251], [6.556, 8.519, 7.529], [7.074, 7.131, 9.987], [4.403, 0.984, 4.414], [6.936, 4.417, 3.528], [2.642, 4.639, 0.097], [1.646, 9.359, 0.614], [1.983, 3.912, 2.754], [10.458, 3.568, 1.714], [5.974, 6.834, 4.475], [0.019, 1.01, 10.915], [7.333, 9.113, 2.603], [0.543, 3.82, 9.76], [1.563, 10.352, 5.439], [1.688, 2.836, 5.188], [7.684, 1.348, 4.258], [6.644, 9.672, 10.796], [8.465, 0.826, 7.296], [3.916, 7.809, 10.637], [3.954, 6.435, 2.154], [0.511, 1.229, 8.217], [2.518, 6.076, 4.784], [0.981, 6.345, 1.996], [7.445, 0.792, 1.644], [2.014, 8.198, 7.585], [9.746, 8.38, 1.023], [3.188, 4.576, 8.072], [10.938, 9.307, 9.373], [8.663, 1.416, 9.848], [3.294, 1.069, 7.192], [4.367, 3.77, 5.373]], "Zn": [[3.968, 6.043, 0.211], [5.27, 7.707, 6.085], [3.853, 10.233, 6.975], [3.171, 8.447, 1.586], [2.022, 5.251, 9.32], [5.721, 5.9, 2.718]]}}, "run_times": ["r²SCAN response to a field in our DFT code, 4 runs (100 to 102 atoms): 28 to 34 s each on one H100."]}